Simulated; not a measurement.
{"formula": "Cu2OF2", "space_group": "Ibam", "property": "phonon spectrum", "method": {"name": "harmonic phonons by finite displacements in r²SCAN", "program": "Our DFT code for the forces and phonopy 4.13 for the interpolation, with our own scripts for the force constants and sums", "known_error": "In our tests of r²SCAN, 11 of 136 crystals with a measured structure had an imaginary mode, and in 7 crystals whose lowest mode was at 20i to 73i cm⁻¹, VASP's lay within 9 cm⁻¹ of it."}, "notes": ["The force constants are from frozen waves at 5 distinct wavevectors, on a superlattice that is at least 10 Å across.", "The electrons are smeared by 0.15 eV, which weakens any anomaly that comes from the Fermi surface.", "The zone's boundary is listed only where a wave doubles the cell.", "The k-points can move a metal's low modes far: in our tests a denser mesh raised one by half in one metal, and made a large imaginary one real in another.", "The spectrum is that of this magnetic state, and weak moments that the real metal lacks could hide an instability.", "The dispersion's lines are in the reciprocal axes of the conventional cell, and run from Γ up to the wave that doubles the primitive cell. A point with * is interpolated, which is least sure for the lowest branches, and can make a real mode imaginary.", "A negative frequency is an imaginary one.", "Wavevectors q are in the reciprocal axes of the conventional cell. After ≡ comes the shortest equivalent one.", "The remaining notes are on the crystal's structure and ground state.", "Without a U, r²SCAN can turn an insulating oxide or halide with moments into a metal.", "r²SCAN can give a metal moments that are too large, or that the real one lacks, and can choose the wrong order."], "caution": "Some of these results are doubtful; see the notes after them.", "structure": {"cell": {"a": 5.128, "b": 8.326, "c": 5.154}, "sites": [["Cu", "8j", 0.2205, 0.1042, 0], ["O", "4a", 0, 0, 0.25], ["F", "8j", 0.09, 0.338, 0]], "relaxed_in": "r²SCAN", "starting_structure": "a calculated one from the Open Quantum Materials Database"}, "values": {"has_imaginary_modes": true, "most_imaginary_frequency_cm-1": -177, "most_imaginary_at": "Γ", "highest_frequency_cm-1": 638, "optical_frequencies_at_gamma_cm-1": [-177, -144, -32, 8, 51, 115, 138, 154, 162, 166, 200, 204, 209, 218, 229, 241, 300, 313, 347, 355, 356, 360, 391, 445, 477, 530, 638], "frequencies_at_zone_boundary_cm-1": {"q = (0, 0, 1) ≡ (0, 1, 0)": [-175, -160, -72, 48, 91, 95, 96, 96, 107, 123, 145, 176, 180, 180, 215, 223, 225, 251, 270, 274, 303, 331, 339, 348, 390, 391, 444, 488, 528, 638], "q = (1/2, 1/2, 0)": [-158, -127, -62, -52, 63, 77, 84, 100, 103, 140, 166, 181, 181, 208, 218, 220, 222, 232, 244, 245, 325, 335, 356, 364, 382, 382, 447, 470, 540, 633], "q = (0, 1/2, 1/2)": [-74, -74, 43, 43, 80, 80, 115, 115, 128, 128, 147, 147, 158, 158, 198, 198, 223, 223, 258, 258, 323, 323, 374, 374, 432, 432, 499, 499, 522, 522], "q = (1/2, 0, 1/2)": [-70, -70, -23, -23, 68, 68, 98, 98, 110, 110, 155, 155, 163, 163, 189, 189, 240, 240, 254, 254, 363, 363, 376, 376, 415, 415, 506, 506, 515, 515]}, "dispersion_cm-1": {"(ζ, 0, 0)": {"ζ = 0": [-177, -144, -32, 0, 0, 0, 8, 51, 115, 138, 154, 162, 166, 200, 204, 209, 218, 229, 241, 300, 313, 347, 355, 356, 360, 391, 445, 477, 530, 638], "ζ = 1/2*": [-159, -125, -59, -57, 43, 49, 81, 91, 97, 113, 161, 179, 183, 184, 217, 231, 232, 241, 249, 274, 325, 335, 358, 359, 377, 385, 447, 470, 540, 633], "ζ = 1": [-175, -160, -72, 48, 91, 95, 96, 96, 107, 123, 145, 176, 180, 180, 215, 223, 225, 251, 270, 274, 303, 331, 339, 348, 390, 391, 444, 488, 528, 638]}, "(0, ζ, 0)": {"ζ = 0": [-177, -144, -32, 0, 0, 0, 8, 51, 115, 138, 154, 162, 166, 200, 204, 209, 218, 229, 241, 300, 313, 347, 355, 356, 360, 391, 445, 477, 530, 638], "ζ = 1/4*": [-177, -146, -40, -14, 17, 42, 42, 102, 113, 128, 162, 168, 172, 198, 199, 208, 221, 227, 233, 298, 316, 337, 346, 355, 376, 390, 445, 479, 530, 638], "ζ = 1/2*": [-176, -151, -54, 33, 48, 76, 79, 106, 115, 119, 170, 177, 191, 192, 197, 206, 221, 226, 242, 290, 320, 323, 343, 352, 385, 390, 445, 483, 529, 638], "ζ = 1": [-175, -160, -72, 48, 91, 95, 96, 96, 107, 123, 145, 176, 180, 180, 215, 223, 225, 251, 270, 274, 303, 331, 339, 348, 390, 391, 444, 488, 528, 638]}, "(0, 0, ζ)": {"ζ = 0": [-177, -144, -32, 0, 0, 0, 8, 51, 115, 138, 154, 162, 166, 200, 204, 209, 218, 229, 241, 300, 313, 347, 355, 356, 360, 391, 445, 477, 530, 638], "ζ = 1/2*": [-82, -71, 55, 59, 87, 93, 103, 107, 108, 122, 134, 150, 155, 156, 189, 215, 217, 219, 245, 286, 314, 343, 357, 381, 430, 432, 498, 500, 519, 526], "ζ = 1": [-175, -160, -72, 48, 91, 95, 96, 96, 107, 123, 145, 176, 180, 180, 215, 223, 225, 251, 270, 274, 303, 331, 339, 348, 390, 391, 444, 488, 528, 638]}}, "density_of_states": {"bin_width_cm-1": 40, "percent_of_modes": [2, 7, 12, 8, 9, 12, 6, 1, 7, 9, 3, 4, 4, 3, 1, 2], "percent_imaginary": 9.9}, "mean_frequency_cm-1": null, "zero_point_energy_meV_per_atom": null, "vibrational_entropy_J_per_K_mol_atoms": null, "isochoric_heat_capacity_J_per_K_mol_atoms": null}, "ground_state": {"method": "r²SCAN", "program": "our DFT code", "energy_above_hull_meV_per_atom": 213, "magnetic_order": "ferromagnetic"}, "notes_on_the_results": {"notes": ["The imaginary modes weren't calculated again with more k-points, although too few can make one where the bands are steep.", "There are imaginary modes at 5 of the 5 wavevectors that were calculated. The lowest calculated mode is 177i cm⁻¹ at Γ. It has 62% of its kinetic energy on F and 32% on Cu, and moves the atoms mostly along c. F moves furthest. So in r²SCAN the crystal would distort at 0 K, but that functional can invent such a mode in a magnetic metal. In our test it gave a stable ferromagnet (hcp Co) a mode of about 250i cm⁻¹ in two codes, where PBEsol has a real one at 266 cm⁻¹.", "The sums over the modes don't count as values, since they need every mode to be real. With every imaginary mode, which is 9.9% of all, taken as a real one of the same size, the sums over the zone give a mean frequency of 240 cm⁻¹, a zero-point energy of 44.6 meV per atom, and at 298 K an entropy of 29.2 and a heat capacity of 21.7 J/(K·mol of atoms).", "It's calculated as a metal, without LO–TO splitting, so if the real crystal has a gap, the top of each band of modes may be too low.", "The forces are those of its calculated ferromagnetic order at 0 K.", "The remaining notes are on the crystal's structure and ground state.", "The crystal lies 213 meV per atom above another structure of this formula, one from our own calculations in space group C2/c.", "The gap depends on the magnetic order: on the k-points of the final runs in r²SCAN, an order with opposed spins at +6.9 meV per Cu has a gap of about 0.5 eV, where the given order has none."]}, "run_times": {"this_property": ["Our DFT code, r²SCAN single point, 42 runs (spin-polarised): from 11 s (10 atoms, 576 k-points) to 1.7 min (20 atoms, 288 k-points) on 16 vCPUs, summing to 37 min.", "phonopy, phonon spectrum and thermal properties from given force constants (10 atoms): 2 s on 4 vCPUs (AMD EPYC).", "phonopy, phonon density of states from given force constants (10 atoms): 1 s on 4 vCPUs (AMD EPYC).", "phonopy, phonon dispersion from given force constants (10 atoms): 1 s on 4 vCPUs (AMD EPYC).", "Together these used 10 vCPU-hours."]}}